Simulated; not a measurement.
{"formula": "Ag3ClF5", "space_group": "C2/m", "property": "electric field gradients and quadrupole couplings", "method": {"name": "r²SCAN", "program": "dft", "known_error": "In our tests on 74 crystals, none a known magnet or with a U, 83 quadrupole couplings lay typically 10% from the measured ones, but small ones can be far off, and in four salts with nearly degenerate d orbitals Fe's Mössbauer splittings were mostly 1.6 to 3 times too large."}, "notes": ["The gradients are for atoms at rest. Vzz is the tensor's principal value of largest size. A coupling is the size of eQVzz/h, for the isotope's tabulated quadrupole moment Q (Stone, IAEA, INDC(NDS)-0833, 2021). A site's number counts its element's sites in the structure's order.", "The gradients are those of the magnetic state, whose order, uneven filling of the orbitals or slight distortion can give a site a gradient or an asymmetry that the structure's symmetry forbids. Where it makes a site's atoms differ, the largest is given. An NQR line leaves out the hyperfine field of that order, which would split it.", "The remaining notes are on the crystal's structure and ground state.", "Without a U, r²SCAN can turn an insulating oxide or halide with moments into a metal.", "r²SCAN can give a metal moments that are too large, or that the real one lacks, and can choose the wrong order."], "structure": {"cell": {"a": 10.372, "b": 6.947, "c": 8.459, "beta": 109.38}, "sites": [["Ag", "2a", 0, 0, 0], ["Ag", "2c", 0, 0, 0.5], ["Ag", "4i", 0.3299, 0, 0.8324], ["Ag", "4i", 0.3606, 0, 0.3098], ["Cl", "4i", 0.1298, 0, 0.3065], ["F", "4g", 0, 0.2977, 0], ["F", "4i", 0.239, 0, 1.0092], ["F", "4i", 0.427, 0, 0.6527], ["F", "8j", 0.1469, 0.2041, 0.6819]], "relaxed_in": "r²SCAN", "starting_structure": "a calculated one from the Alexandria database"}, "values": {"sites": {"Ag1": {"Vzz_1e21_V_per_m2": -12.7, "asymmetry": 0.32}, "Ag2": {"Vzz_1e21_V_per_m2": 10.7, "asymmetry": 0.31}, "Ag3": {"Vzz_1e21_V_per_m2": 14.4, "asymmetry": 0.39}, "Ag4": {"Vzz_1e21_V_per_m2": -13.0, "asymmetry": 0.09}, "Cl": {"Vzz_1e21_V_per_m2": -20.3, "asymmetry": 0.7, "Vzz_axis": "along b", "isotope": "35Cl", "quadrupole_coupling_size_MHz": 40.1, "highest_NQR_line_MHz": 21.6}, "F1": {"Vzz_1e21_V_per_m2": 13.5, "asymmetry": 0.68}, "F2": {"Vzz_1e21_V_per_m2": 15.7, "asymmetry": 0.36}, "F3": {"Vzz_1e21_V_per_m2": 14.3, "asymmetry": 0.61}, "F4": {"Vzz_1e21_V_per_m2": 14.0, "asymmetry": 0.67}}}, "ground_state": {"method": "r²SCAN", "program": "dft", "energy_above_hull_meV_per_atom": 41, "magnetic_order": "ferrimagnetic", "kind_of_order_is_decided_in_this_method": false}, "notes_on_the_results": {"notes": ["By Löwdin's projections, Cl's p orbital along the axis of Vzz holds 1.98 electrons, and the two across it 1.69 each on average. These counts move charge from anions to cations, so they compare only between sites with like neighbours, and to about 0.03 electron. In our tests such counts followed large changes of a gradient, but not always those of about 10%.", "At Ag1, Ag2, Ag3, Ag4, F1, F2, F3 and F4, a coarser mesh of k-points may change the gradient by up to a quarter, or by 0.04 × 10²¹ V/m² where it is small."]}, "run_times": {"this_property": ["r²SCAN single point with electric field gradients, 2 runs (18 atoms, spin-polarised): 79 s (320 k-points) and 3.1 min (672 k-points) on 16 vCPUs (Intel Xeon).", "r²SCAN single point (18 atoms, 384 k-points, spin-polarised): 2.7 min on 16 vCPUs (Intel Xeon).", "Together these used 1.9 vCPU-hours."]}}